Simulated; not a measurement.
{"series": "Ions by the loss of Br from IrBrₙ, in the gas", "what_changes": "the number of Br ligands, n", "about": "These values are gathered from the members' own records, and the series may have further members that aren't given here. A pair of members is compared in the methods that have both. The methods disagree on it if two put it in opposite orders, each by more than any stated margin, and it's otherwise too close to tell if one is within that margin. Signs are counted likewise. A percentage is null where the mean size is within the margin. Agreement between methods doesn't show that they're right.", "quantities": [{"quantity": "the threshold at 0 K of dissociative attachment, with the electron on what is lost, in eV", "methods_and_checks": ["A threshold is the least energy that an electron has to bring for the parts at rest, with no barrier or resonance calculated, and a negative one means that the step gives out energy. Single points in PySCF, in a triple-zeta basis with diffuse functions (quadruple zeta for CCSD(T)), on ωB97X-D3(BJ) structures, with a shared spin–orbit shift and, unless the value is vertical, zero-point energy. A member may never have been made. Each ion has the lowest form that any start reached. Other isomers weren't searched for, and may lie lower. Thresholds of attachment aren't checked against measurements."], "members": [{"member": "e⁻ + IrBr → Ir + Br⁻", "ωB97M-V": -0.18, "PBE0-D3(BJ)": -0.23, "r²SCAN-D4": -0.09, "B2GP-PLYP-D3(BJ)": -0.21, "CCSD(T)": -0.27}, {"member": "e⁻ + IrBr2 → IrBr + Br⁻", "ωB97M-V": 0.04, "PBE0-D3(BJ)": 0.23, "r²SCAN-D4": 0.35, "B2GP-PLYP-D3(BJ)": 0.15, "CCSD(T)": 0.15}, {"member": "e⁻ + IrBr3 → IrBr2 + Br⁻", "ωB97M-V": -1.41, "PBE0-D3(BJ)": -1.1, "r²SCAN-D4": -1.0, "B2GP-PLYP-D3(BJ)": -1.06, "CCSD(T)": -1.25}, {"member": "e⁻ + IrBr4 → IrBr3 + Br⁻", "note": "The methods disagree on the spin of IrBr4: the quartet is lower in r²SCAN-D4, by up to 0.08 eV. The relaxed IrBr4 is taken as the doublet in every method.", "ωB97M-V": -1.56, "PBE0-D3(BJ)": -1.33, "r²SCAN-D4": -1.24, "B2GP-PLYP-D3(BJ)": -1.2, "CCSD(T)": -1.51}], "agreement": {"margin": 0.05, "all methods": {"on_each_member's_sign": {"agree": 3, "disagree": 0, "too_close_to_tell": 1}, "on_each_pair's_order": {"agree": 6, "disagree": 0}}, "PBE0-D3(BJ) against ωB97M-V": {"on_each_member's_sign": {"agree": 3, "disagree": 0, "too_close_to_tell": 1}, "on_each_pair's_order": {"agree": 6, "disagree": 0}, "mean_difference": 0.17, "mean_absolute_difference_as_percent_of_the_mean_size": 24.5, "mean_absolute_difference_in_changes_between_members_as_percent_of_their_mean_size": 18.6}, "r²SCAN-D4 against ωB97M-V": {"on_each_member's_sign": {"agree": 3, "disagree": 0, "too_close_to_tell": 1}, "on_each_pair's_order": {"agree": 6, "disagree": 0}, "mean_difference": 0.282, "mean_absolute_difference_as_percent_of_the_mean_size": 35.4, "mean_absolute_difference_in_changes_between_members_as_percent_of_their_mean_size": 16.1}, "B2GP-PLYP-D3(BJ) against ωB97M-V": {"on_each_member's_sign": {"agree": 3, "disagree": 0, "too_close_to_tell": 1}, "on_each_pair's_order": {"agree": 6, "disagree": 0}, "mean_difference": 0.197, "mean_absolute_difference_as_percent_of_the_mean_size": 26.6, "mean_absolute_difference_in_changes_between_members_as_percent_of_their_mean_size": 23.4}, "CCSD(T) against ωB97M-V": {"on_each_member's_sign": {"agree": 3, "disagree": 0, "too_close_to_tell": 1}, "on_each_pair's_order": {"agree": 6, "disagree": 0}, "mean_difference": 0.0575, "mean_absolute_difference_as_percent_of_the_mean_size": 12.9, "mean_absolute_difference_in_changes_between_members_as_percent_of_their_mean_size": 13.4}}}, {"quantity": "the threshold at 0 K of dissociative ionisation, in eV", "methods_and_checks": ["A threshold is the least energy that an electron has to bring for the parts at rest, with no barrier or resonance calculated, and a negative one means that the step gives out energy. Single points in PySCF, in a triple-zeta basis with diffuse functions (quadruple zeta for CCSD(T)), on ωB97X-D3(BJ) structures, with a shared spin–orbit shift and, unless the value is vertical, zero-point energy. A member may never have been made. Each ion has the lowest form that any start reached. Other isomers weren't searched for, and may lie lower. The check that follows covers only the members that are marked as within it. On 16 measured thresholds of dissociative ionisation (of halomethanes, three hydrides and three carbonyls), ωB97M-V is off by a mean of 0.25 eV (2.1%), which passes the limit of 3% that was set beforehand, as do its trends."], "members": [{"member": "e⁻ + IrBr → Ir⁺ + Br + 2 e⁻", "note": "The methods disagree on the spin of Ir⁺: the triplet is lower in ωB97M-V, by up to 0.13 eV. The relaxed Ir⁺ is taken as the quintet in every method. The spin–orbit shift, which is only rough for a transition metal's ions, is 0.10 eV for this value.", "ωB97M-V": 11.91, "PBE0-D3(BJ)": 11.89, "r²SCAN-D4": 12.08, "B2GP-PLYP-D3(BJ)": 11.83, "CCSD(T)": 11.66}, {"member": "e⁻ + IrBr2 → IrBr⁺ + Br + 2 e⁻", "ωB97M-V": 12.17, "PBE0-D3(BJ)": 12.29, "r²SCAN-D4": 12.46, "B2GP-PLYP-D3(BJ)": 12.23, "CCSD(T)": 12.22}, {"member": "e⁻ + IrBr3 → IrBr2⁺ + Br + 2 e⁻", "note": "The triplet of IrBr2⁺ lies too close to its quintet to be sure of its spin.", "ωB97M-V": 11.58, "PBE0-D3(BJ)": 11.6, "r²SCAN-D4": 11.7, "B2GP-PLYP-D3(BJ)": 11.68, "CCSD(T)": 11.67}, {"member": "e⁻ + IrBr4 → IrBr3⁺ + Br + 2 e⁻", "note": "The methods disagree on the spin of IrBr4: the quartet is lower in r²SCAN-D4, by up to 0.08 eV. The relaxed IrBr4 is taken as the doublet in every method. The methods disagree on the spin of IrBr3⁺: the doublet is lower in B2GP-PLYP-D3(BJ), by up to 0.03 eV. The relaxed IrBr3⁺ is taken as the quartet in every method.", "ωB97M-V": 10.95, "PBE0-D3(BJ)": 10.93, "r²SCAN-D4": 10.89, "B2GP-PLYP-D3(BJ)": 10.93, "CCSD(T)": 10.89}], "agreement": {"margin": 0.05, "all methods": {"on_each_member's_sign": {"agree": 4, "disagree": 0}, "on_each_pair's_order": {"agree": 5, "disagree": 0, "too_close_to_tell": 1}}, "PBE0-D3(BJ) against ωB97M-V": {"on_each_member's_sign": {"agree": 4, "disagree": 0}, "on_each_pair's_order": {"agree": 6, "disagree": 0}, "mean_difference": 0.025, "mean_absolute_difference_as_percent_of_the_mean_size": 0.4, "mean_absolute_difference_in_changes_between_members_as_percent_of_their_mean_size": 11.5}, "r²SCAN-D4 against ωB97M-V": {"on_each_member's_sign": {"agree": 4, "disagree": 0}, "on_each_pair's_order": {"agree": 6, "disagree": 0}, "mean_difference": 0.13, "mean_absolute_difference_as_percent_of_the_mean_size": 1.4, "mean_absolute_difference_in_changes_between_members_as_percent_of_their_mean_size": 27.6}, "B2GP-PLYP-D3(BJ) against ωB97M-V": {"on_each_member's_sign": {"agree": 4, "disagree": 0}, "on_each_pair's_order": {"agree": 6, "disagree": 0}, "mean_difference": 0.015, "mean_absolute_difference_as_percent_of_the_mean_size": 0.6, "mean_absolute_difference_in_changes_between_members_as_percent_of_their_mean_size": 15.5}, "CCSD(T) against ωB97M-V": {"on_each_member's_sign": {"agree": 4, "disagree": 0}, "on_each_pair's_order": {"agree": 5, "disagree": 0, "too_close_to_tell": 1}, "mean_difference": -0.0425, "mean_absolute_difference_as_percent_of_the_mean_size": 1.0, "mean_absolute_difference_in_changes_between_members_as_percent_of_their_mean_size": 28.3}}}, {"quantity": "the threshold at 0 K of dissociative attachment, with the electron on what remains, in eV", "methods_and_checks": ["A threshold is the least energy that an electron has to bring for the parts at rest, with no barrier or resonance calculated, and a negative one means that the step gives out energy. Single points in PySCF, in a triple-zeta basis with diffuse functions (quadruple zeta for CCSD(T)), on ωB97X-D3(BJ) structures, with a shared spin–orbit shift and, unless the value is vertical, zero-point energy. A member may never have been made. Each ion has the lowest form that any start reached. Other isomers weren't searched for, and may lie lower. Thresholds of attachment aren't checked against measurements."], "members": [{"member": "e⁻ + IrBr → Ir⁻ + Br", "ωB97M-V": 1.65, "PBE0-D3(BJ)": 1.62, "r²SCAN-D4": 1.65, "B2GP-PLYP-D3(BJ)": 1.52, "CCSD(T)": 1.33}, {"member": "e⁻ + IrBr2 → IrBr⁻ + Br", "note": "The doublet of IrBr⁻ lies too close to its quartet to be sure of its spin.", "ωB97M-V": 1.44, "PBE0-D3(BJ)": 1.57, "r²SCAN-D4": 1.65, "B2GP-PLYP-D3(BJ)": 1.45, "CCSD(T)": 1.36}, {"member": "e⁻ + IrBr3 → IrBr2⁻ + Br", "ωB97M-V": -1.35, "PBE0-D3(BJ)": -0.87, "r²SCAN-D4": -0.63, "B2GP-PLYP-D3(BJ)": -0.98, "CCSD(T)": -1.16}, {"member": "e⁻ + IrBr4 → IrBr3⁻ + Br", "note": "The methods disagree on the spin of IrBr4: the quartet is lower in r²SCAN-D4, by up to 0.08 eV. The relaxed IrBr4 is taken as the doublet in every method. The quartet of IrBr3⁻ lies too close to its doublet to be sure of its spin.", "ωB97M-V": -1.89, "PBE0-D3(BJ)": -1.33, "r²SCAN-D4": -0.99, "B2GP-PLYP-D3(BJ)": -1.27, "CCSD(T)": -1.68}], "agreement": {"margin": 0.05, "all methods": {"on_each_member's_sign": {"agree": 4, "disagree": 0}, "on_each_pair's_order": {"agree": 5, "disagree": 0, "too_close_to_tell": 1}}, "PBE0-D3(BJ) against ωB97M-V": {"on_each_member's_sign": {"agree": 4, "disagree": 0}, "on_each_pair's_order": {"agree": 5, "disagree": 0, "too_close_to_tell": 1}, "mean_difference": 0.285, "mean_absolute_difference_as_percent_of_the_mean_size": 19.0, "mean_absolute_difference_in_changes_between_members_as_percent_of_their_mean_size": 15.8}, "r²SCAN-D4 against ωB97M-V": {"on_each_member's_sign": {"agree": 4, "disagree": 0}, "on_each_pair's_order": {"agree": 5, "disagree": 0, "too_close_to_tell": 1}, "mean_difference": 0.458, "mean_absolute_difference_as_percent_of_the_mean_size": 28.9, "mean_absolute_difference_in_changes_between_members_as_percent_of_their_mean_size": 23.9}, "B2GP-PLYP-D3(BJ) against ωB97M-V": {"on_each_member's_sign": {"agree": 4, "disagree": 0}, "on_each_pair's_order": {"agree": 6, "disagree": 0}, "mean_difference": 0.218, "mean_absolute_difference_as_percent_of_the_mean_size": 17.9, "mean_absolute_difference_in_changes_between_members_as_percent_of_their_mean_size": 19.5}, "CCSD(T) against ωB97M-V": {"on_each_member's_sign": {"agree": 4, "disagree": 0}, "on_each_pair's_order": {"agree": 5, "disagree": 0, "too_close_to_tell": 1}, "mean_difference": 0.0, "mean_absolute_difference_as_percent_of_the_mean_size": 12.6, "mean_absolute_difference_in_changes_between_members_as_percent_of_their_mean_size": 13.9}}}]}